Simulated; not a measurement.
{"formula": "K2PbNb2O7", "space_group": "I4/mmm", "property": "band gap", "method": {"name": "HSE06, without phonons or spin–orbit coupling, but for the values that name the coupling", "program": "dft", "known_error": "In our tests on 25 oxides of early transition metals to which it gave 2 to 4 eV, HSE06 missed the measured gap, mostly an edge of absorption, by 0.4 eV on average, and was usually too wide."}, "notes": ["The change that spin–orbit coupling makes to the gap is from HSE06 made self-consistent with it.", "Coordinates of k are in the reciprocal axes of the conventional cell."], "values": {"band_gap_eV": 2.67, "gap_type": "indirect", "valence_top_at": "zone-boundary point k = (0.5, 0, 0.5)", "conduction_bottom_at": "Γ", "least_direct_gap_eV": 3.61, "least_direct_gap_at": "Γ", "band_gap_with_spin_orbit_eV": 2.65, "least_direct_gap_with_spin_orbit_eV": 3.6}, "structure": {"cell": {"a": 4, "c": 21.764}, "sites": [["K", "4e", 0, 0, 0.1918], ["Pb", "2a", 0, 0, 0], ["Nb", "4e", 0, 0, 0.4019], ["O", "2b", 0, 0, 0.5], ["O", "4e", 0, 0, 0.3174], ["O", "8g", 0, 0.5, 0.0905]], "relaxed_in": "r²SCAN", "starting_structure": "a calculated one from the Alexandria database"}, "ground_state": {"method": "r²SCAN", "program": "dft", "energy_above_hull_meV_per_atom": 30, "band_gap_eV": 1.84, "band_gap_with_spin_orbit_eV": 1.84, "magnetic_order": "none"}, "run_times": {"this_property": ["HSE06 single point with band energies, 2 runs (12 atoms): 7 s (25 k-points, bands at 1 k-point) and 31 s (64 k-points, bands at 2 k-points) on 16 vCPUs (Intel Xeon).", "HSE06+SOC single point with band energies (12 atoms, 25 k-points, bands at 1 k-point): 17 s on 16 vCPUs (AMD EPYC).", "Together these used 15 vCPU-minutes."]}}